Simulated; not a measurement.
{"subject": "Diffusion of one Ti adatom on Ir(110)", "series": ["Adatoms on Ir(110), in which the adatom changes", "Ti adatoms on metals' fcc (110) faces, in which the substrate's metal changes"], "substrate": "The cell has Ir₈₄ and one adatom, in 10.83 × 11.49 Å at 90°, and is 23.6 Å high. It was cut from the fcc crystal (a = 3.830 Å in PBEsol), with close-packed rows along x, and its lowest 36 atoms are held. The clean slab was relaxed in each semilocal method, also from one random shake, which found nothing lower by over 0.02 eV. No other reconstruction was tried, whatever the real face does.", "method": {"PBEsol": "Plane-wave PAW in the DFT code, with a cutoff of 420 eV (the middle of a smooth one), 3 × 3 k-points centred on Γ, Gaussian smearing of 0.15 eV extrapolated to zero, and a dipole correction. Sites and saddles were run without spin, unless a test of each found a lower magnetic state. Each site and saddle is converged to 0.03 eV/Å on DFT's own forces, and each saddle's DFT curvature along its path is negative or nearly zero, unless a doubt says otherwise. Forces had an SCF tolerance of 1e-6 eV an atom, which is looser than the default. Each energy had the default, and the program's search for lower electronic states. In a magnetic slab that search keeps the order of the slab's moments.", "r²SCAN+rVV10": "Converged in the same way at its own lattice constant (+0.1%), with a cutoff of 570 eV. PBEsol's points didn't give its barriers, so it had a search of its own, from those paths.", "RPBE": "Converged in the same way at its own lattice constant (+1.5%), with a cutoff of 420 eV. PBEsol's points didn't give its barriers, so it had a search of its own, from those paths.", "search": "The learned potential PET-MAD-S v1.6.0 and then PET-OMAD-S v1.0.0, corrected to this case's 29 PBEsol points, proposed the structures. From 9 unlike places it found 1 site and traced 2 paths between sites, and 2 exchanges with one surface atom, of which DFT followed the lowest if it came within about 0.6 eV of the hops. Every energy here is DFT's, but which sites a saddle joins, and the stability of each point in other directions, rest on that corrected potential.", "left_out": "The energies have no zero-point or thermal part, and no spin–orbit coupling. The cell is neutral, and the surface has no defects but those named."}, "known_errors": ["Against 87 measured barriers on flat faces, mostly of metals, r²SCAN+rVV10's median error is 26% (0.08 eV), more often too high than too low, which misses our mark of 20%. Between cases that share an adatom or a substrate and differ by over 0.1 eV, it has the right order in 169 of 186 pairs, with a mean error of 47% of the mean difference. The measurements have errors too, and those of different laboratories sometimes differ severalfold. On the 67 that all three have, the median errors are 25% in r²SCAN+rVV10, 26% in PBEsol and 19% in RPBE.", "Against 26 measured adsorption energies of metal atoms, nearly all on metals, r²SCAN+rVV10's median error is 26% (0.53 eV; always guessing the measured median gives 15%), and it binds too strongly in 21. That misses our mark of 10%.", "A harder search from other starts, begun on another potential, was made for 24 random cases of this sort. It changed none of 31 barriers by over 0.03 eV, and 2 more had a value in only one of the searches. Rearranged structures are only met by chance, and it met one over 0.1 eV below the usual search's lowest in 1 of those cases. In one its lowest site was 1.6 eV (20%) higher.", "In 15 random cases on flat metals, two more layers with a finer k-mesh and more vacuum changed barriers by a mean of 0.01 eV (2% of their mean size) and at most 0.03 eV, and adsorption energies by a mean of 0.04 eV (1% or less of their mean size) and at most 0.14 eV. In 1 case the larger cell gave no barrier. In one more the two cells' lowest sites were unlike structures, 2.8 eV apart.", "In 11 random cases on flat metals, a wider cell changed barriers by a mean of 0.01 eV (3% of their mean size) and at most 0.07 eV, and adsorption energies by a mean of 0.04 eV (1% of their mean size) and at most 0.11 eV. In one more the two cells' lowest sites were unlike structures, 1.1 eV apart."], "meanings": "An adsorption energy is from the clean slab and the free atom, and is negative where the atom binds. A barrier for hopping is the highest saddle on the lowest route that was found from the adatom's lowest site to a copy of it, less that site's energy. A structure counts as rearranged, and not as a site, if an atom of the slab has left its place, or if the adatom lies over 2 Å below where it would touch the slab from above (by covalent radii). In an exchange the adatom takes a surface atom's place, and that atom becomes the adatom. Its barrier also counts from the lowest site.", "doubts": ["Some of these results are doubtful; see the notes after them."], "energies_eV": {"barrier for hopping, in the easiest direction": {"PBEsol": 0.403, "r²SCAN+rVV10": 0.425, "RPBE": 0.382}, "barrier for hopping, in any other direction": {"PBEsol": 1.434, "r²SCAN+rVV10": 1.458, "RPBE": 1.27}, "barrier for exchange with a surface atom": {"PBEsol": 0.898, "r²SCAN+rVV10": 0.842, "RPBE": 0.769}, "adsorption energy": {"PBEsol": -7.871, "r²SCAN+rVV10": -7.069, "RPBE": -6.658}}, "agreement_between_methods": ["The barrier for hopping spans 0.043 eV among these 3 methods, or 11% of their mean size.", "The adsorption energy spans 1.213 eV among these 3 methods, or 17% of their mean size.", "Of the easiest hop and exchange, the easiest hop is lower in PBEsol, r²SCAN+rVV10 and RPBE.", "They agree on the sign of each energy that more than one of them gives."], "rates_per_second": {"about": "At 25, 100, 250 and 400 °C, for crossing one copy of that saddle from the site that its barrier counts from, by transition-state theory with no tunnelling or recrossing. Every method takes PBEsol's prefactors, which treat the adatom alone, on a held slab, as a quantum harmonic oscillator. The prefactors haven't been checked against measurements, and an error of 0.1 eV in a barrier changes a rate 49-fold at 25 °C and 5.6-fold at 400 °C.", "hopping, in the easiest direction": {"prefactor": "2.2e12, 2.2e12, 2.2e12, 2.2e12 (from vibrations of 2.9, 4.6 and 8.8 THz at the site, and 7.1 and 7.8 THz across the saddle)", "PBEsol": "3.3e5, 7.8e6, 2.8e8, 2.1e9", "r²SCAN+rVV10": "1.4e5, 3.9e6, 1.7e8, 1.4e9", "RPBE": "7.5e5, 1.5e7, 4.5e8, 3.0e9", "fastest_over_slowest": "5.3, 3.8, 2.6, 2.1"}, "hopping, in any other direction": {"prefactor": "2.0e12, 2.1e12, 2.1e12, 2.1e12 (from vibrations of 2.9, 4.6 and 8.8 THz at the site, and 5.7 and 9.9 THz across the saddle)", "PBEsol": "1.2e-12, 8.8e-8, 3.2e-2, 3.8e1", "r²SCAN+rVV10": "4.6e-13, 4.2e-8, 1.9e-2, 2.5e1", "RPBE": "6.9e-10, 1.4e-5, 1.2e0, 6.4e2", "fastest_over_slowest": "1.5e3, 3.5e2, 65, 26"}, "exchange with a surface atom": {"prefactor": "2.2e12, 2.2e12, 2.2e12, 2.2e12 (assumed to be that for hopping in the easiest direction, so these rates may be tenfold off or more)", "PBEsol": "1.4e-3, 1.6e0, 4.8e3, 4.1e5", "r²SCAN+rVV10": "1.3e-2, 9.2e0, 1.7e4, 1.1e6", "RPBE": "2.2e-1, 8.9e1, 8.4e4, 3.8e6", "fastest_over_slowest": "1.5e2, 55, 17, 9.2"}}, "routes_in_PBEsol": {"barrier for hopping, in the easiest direction": "The route runs along the close-packed rows. On the corrected potential the route has 1 move, of 2.7 Å, and advances by (2.7, 0.0) Å.", "barrier for hopping, in any other direction": "The route runs across the close-packed rows. On the corrected potential the route has 1 move, of 3.8 Å, and advances by (0.0, -3.8) Å.", "barrier for exchange with a surface atom": "On the corrected potential the Ir atom that is pushed out ends 4.7 Å from where the adatom was, across the close-packed rows."}, "sites_and_saddles_in_PBEsol": {"lowest site": {"place": "a hollow of the trough", "nearest_neighbours_A": "1 Ir at 2.44, 4 Ir at 2.61", "height_over_the_clean_slab's_outermost_atom_A": 1.24, "most_displaced_atom_of_the_slab": "Ir, by 0.05 Å", "adatom's_Bader_charge_e": 1.3, "adatom's_Hirshfeld_moment_muB": 0.0, "change_in_the_work_function_eV": -0.49, "atoms_around_the_adatom_A": "Ti 0.00 0.00 0.00; Ir 0.00 0.00 -2.44; Ir -1.35 -1.88 -1.20; Ir -1.35 1.89 -1.20; Ir 1.36 -1.88 -1.20; Ir 1.36 1.89 -1.20; Ir -2.72 0.00 -2.42; Ir 2.72 0.00 -2.42"}, "saddle of the hop in the easiest direction": {"energy_over_the_lowest_site_eV": 0.403, "place": "a long bridge, in the trough", "nearest_neighbours_A": "2 Ir at 2.34, 2 Ir at 2.69", "height_over_the_clean_slab's_outermost_atom_A": 1.19, "most_displaced_atom_of_the_slab": "Ir, by 0.11 Å", "adatom's_Bader_charge_e": 1.29, "adatom's_Hirshfeld_moment_muB": 0.0, "change_in_the_work_function_eV": -0.55, "adatom's_rough_share_of_the_motion_along_the_path": 0.98, "atoms_around_the_adatom_A": "Ti 0.00 0.00 0.00; Ir 0.00 -2.02 -1.18; Ir 0.00 2.02 -1.18; Ir 1.36 0.00 -2.31; Ir -1.37 0.00 -2.32; Ir 2.72 1.94 -1.16; Ir 2.72 -1.94 -1.16; Ir -2.72 -1.94 -1.16; Ir -2.72 1.94 -1.16"}, "saddle of the hop in another direction": {"energy_over_the_lowest_site_eV": 1.434, "place": "a short bridge, on a row", "nearest_neighbours_A": "2 Ir at 2.24", "height_over_the_clean_slab's_outermost_atom_A": 1.77, "most_displaced_atom_of_the_slab": "Ir, by 0.10 Å", "adatom's_Bader_charge_e": 1.12, "adatom's_Hirshfeld_moment_muB": 0.0, "change_in_the_work_function_eV": -0.91, "adatom's_rough_share_of_the_motion_along_the_path": 0.99, "atoms_around_the_adatom_A": "Ti 0.00 0.00 0.00; Ir 1.44 0.00 -1.72; Ir -1.44 0.00 -1.72; Ir 0.00 1.91 -2.93; Ir 0.00 -1.91 -2.93; Ir -1.35 3.84 -1.76; Ir 1.35 3.84 -1.76; Ir 1.35 -3.84 -1.76; Ir -1.35 -3.84 -1.76; Ir 4.07 0.00 -1.77; Ir -4.07 0.00 -1.77; Ir 2.72 1.94 -2.95; Ir 2.72 -1.94 -2.95; Ir -2.72 1.94 -2.95; Ir -2.72 -1.94 -2.95"}, "saddle of the exchange": {"energy_over_the_lowest_site_eV": 0.898, "nearest_neighbours_A": "1 Ir at 2.34, 1 Ir at 2.46, 1 Ir at 2.54", "height_over_the_clean_slab's_outermost_atom_A": 0.71, "most_displaced_atom_of_the_slab": "Ir, by 1.52 Å, with its neighbours 1 Ti at 2.34, 1 Ir at 2.50 Å", "adatom's_Bader_charge_e": 1.38, "adatom's_Hirshfeld_moment_muB": 0.0, "change_in_the_work_function_eV": -0.22, "adatom's_rough_share_of_the_motion_along_the_path": 0.39, "atoms_around_the_adatom_A": "Ti 0.00 0.00 0.00; Ir -0.54 -2.27 0.14; Ir 1.25 0.82 -1.95; Ir -1.50 0.80 -1.89; Ir -0.13 2.73 -0.69; Ir 2.57 -1.03 -0.68; Ir -2.80 -1.13 -0.66; Ir -0.14 -1.07 -3.30; Ir 1.19 -2.94 -1.87; Ir 2.57 2.75 -0.69; Ir -1.53 -3.01 -2.02; Ir -2.83 2.75 -0.70"}, "end of the exchange": {"nearest_neighbours_A": "1 Ir at 2.58, 1 Ir at 2.59, 1 Ir at 2.66, 1 Ir at 2.68, 1 Ir at 2.70, 1 Ir at 2.71, 1 Ir at 2.72, 1 Ir at 2.82", "height_over_the_clean_slab's_outermost_atom_A": 0.13, "most_displaced_atom_of_the_slab": "Ir, by 2.68 Å, with its neighbours 1 Ir at 2.53, 1 Ir at 2.54, 1 Ti at 2.59, 1 Ir at 2.62, 1 Ir at 2.70 Å", "place": "in the place of the atom that it pushed out", "adatom's_Bader_charge_e": 1.45, "adatom's_Hirshfeld_moment_muB": 0.0, "change_in_the_work_function_eV": -0.17, "atoms_around_the_adatom_A": "Ti 0.00 0.00 0.00; Ir 1.32 -1.79 -1.30; Ir -1.51 -1.76 1.14; Ir -1.39 -1.80 -1.38; Ir 1.30 1.97 -1.27; Ir -0.05 0.10 -2.69; Ir -1.40 1.95 -1.25; Ir 2.72 0.10 -0.14; Ir -2.82 0.04 -0.08; Ir -0.05 -3.67 -0.08; Ir 2.66 0.10 -2.74; Ir -2.76 0.10 -2.74; Ir -0.05 3.91 -0.13"}}, "in_the_other_searches": {"r²SCAN+rVV10": {"lowest site": {"place": "a hollow of the trough", "nearest_neighbours_A": "1 Ir at 2.44, 4 Ir at 2.62", "size_of_the_adatom's_moment_muB": 0.02}, "saddle of the easiest hop": {"place": "a long bridge, in the trough", "nearest_neighbours_A": "2 Ir at 2.34, 2 Ir at 2.69", "size_of_the_adatom's_moment_muB": 0.01}}, "RPBE": {"lowest site": {"place": "a hollow of the trough", "nearest_neighbours_A": "1 Ir at 2.47, 4 Ir at 2.65", "size_of_the_adatom's_moment_muB": 0.0}, "saddle of the easiest hop": {"place": "a long bridge, in the trough", "nearest_neighbours_A": "2 Ir at 2.37, 2 Ir at 2.71", "size_of_the_adatom's_moment_muB": 0.0}}}, "clean_surface": {"work_function_eV": {"PBEsol": 5.07, "r²SCAN+rVV10": 5.05, "RPBE": 4.83}, "top_layer's_d_band_centre_from_the_Fermi_level_eV": {"PBEsol": {"Ir": -2.09}}, "largest_Hirshfeld_moment_of_an_atom_muB": {"PBEsol": 0.0, "r²SCAN+rVV10": 0.41, "RPBE": 0.0}}, "free_atom": {"moment_muB": {"PBEsol": 4.0, "r²SCAN+rVV10": 4.0, "RPBE": 3.7}, "note": "Each is that method's lowest state, while the real atom has 2 unpaired electrons (by ASE's table)."}, "notes_on_the_results": {"doubts": ["For the lowest site, saddle of the hop in the easiest direction, saddle of the hop in another direction, saddle of the exchange, end of the exchange and clean slab, the program warned in r²SCAN+rVV10 that it couldn't confirm the electronic state as the lowest.", "The clean slab is magnetic in r²SCAN+rVV10 (up to 0.41 μB on an atom), but not in PBEsol and RPBE. That magnetism may be an error of the functional, which its values then carry."]}, "run_times": ["r²SCAN+rVV10 relaxation of a bulk metal in the DFT code (1 atoms): 12 s on 8 vCPUs (AMD EPYC).", "r²SCAN+rVV10 relaxation of a clean slab (84 atoms): 2,723 s on 16 vCPUs (AMD EPYC).", "PBEsol relaxation of a bulk metal in the DFT code (1 atoms): 8 s on 8 vCPUs (AMD EPYC).", "PBEsol relaxation of a clean slab, 2 runs (84 atoms): 101 to 340 s each on 16 vCPUs (AMD EPYC).", "search for sites and paths on the learned potential PET-MAD-S v1.6.0 (85 atoms): 159 s on 8 vCPUs (Intel Xeon).", "PBEsol single points that steer the search in the DFT code, 5 runs (85 atoms): 11 to 20 s each on one H100.", "search for sites and paths on the learned potential PET-OMAD-S v1.0.0, corrected to the DFT points so far, 9 runs (85 atoms): 119 to 348 s each on 8 vCPUs (AMD EPYC, Intel Xeon).", "PBEsol points that settle a minimum, and its search for lower states, in the DFT code, 2 runs (85 atoms): 37 to 59 s each on one H100.", "PBEsol points that settle a saddle, and its search for lower states, in the DFT code, 4 runs (85 atoms): 42 to 87 s each on one H100.", "PBEsol single point of a clean slab, with the search for lower states, in the DFT code (84 atoms): 331 s on 16 vCPUs (AMD EPYC).", "PBEsol states of a free atom in the DFT code (1 atoms): 24 s on 8 vCPUs (AMD EPYC).", "PBEsol single points for the adatom's vibrations in the DFT code, 3 runs (85 atoms): 20 to 24 s each on one H100.", "r²SCAN+rVV10 single point of a clean slab, with the search for lower states, in the DFT code (84 atoms): 2,561 s on 16 vCPUs (AMD EPYC).", "r²SCAN+rVV10 states of a free atom in the DFT code (1 atoms): 54 s on 8 vCPUs (AMD EPYC).", "r²SCAN+rVV10 points that settle a minimum, and its search for lower states, in the DFT code, 2 runs (85 atoms): 110 to 118 s each on one H100.", "r²SCAN+rVV10 points that settle a saddle, and its search for lower states, in the DFT code, 4 runs (85 atoms): 126 to 178 s each on one H100.", "r²SCAN+rVV10 single points that steer the search in the DFT code, 2 runs (85 atoms): 39 to 75 s each on one H100.", "RPBE relaxation of a bulk metal in the DFT code (1 atoms): 9 s on 8 vCPUs (AMD EPYC).", "RPBE relaxation of a clean slab, 2 runs (84 atoms): 121 to 388 s each on 16 vCPUs (AMD EPYC).", "RPBE single point of a clean slab, with the search for lower states, in the DFT code (84 atoms): 353 s on 16 vCPUs (AMD EPYC).", "RPBE states of a free atom in the DFT code (1 atoms): 65 s on 8 vCPUs (AMD EPYC).", "RPBE points that settle a minimum, and its search for lower states, in the DFT code, 2 runs (85 atoms): 32 to 51 s each on one H100.", "RPBE points that settle a saddle, and its search for lower states, in the DFT code, 4 runs (85 atoms): 34 to 73 s each on one H100.", "RPBE single points that steer the search in the DFT code (85 atoms): 17 s on one H100."]}